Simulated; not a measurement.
{"formula": "NaLi2I2Br", "space_group": "Cmc2_1", "property": "refractive index and optical absorption", "method": {"name": "r²SCAN+rVV10 by independent particles, moved to HSE06's gap, without excitons, local fields, phonons or spin–orbit coupling", "program": "dft", "known_error": "In our tests on 54 crystals with direct gaps over 1.2 eV, it missed the refractive index measured below the gap by 3% on average, while Abbe numbers were about a quarter too high, and absorption near the edge was often only half the measured."}, "notes": ["If p, d or f levels of I form a band edge, spin–orbit coupling mixes them, which can shrink the spread between polarisations.", "The onsets rest on HSE06's gap, which is too narrow in such halides, and leave out excitons, which lower a real edge and so take back part of that error. In our tests on five, that gap lay from 1.5 eV under the measured edge of absorption to 0.3 above it.", "The remaining notes are on the crystal's structure and ground state.", "The gap of a halide in r²SCAN+rVV10 is typically 25 to 35% too narrow, by our tests.", "With spin–orbit coupling a gap in r²SCAN+rVV10 is usually too narrow, so it needn't be nearer the real one than the gap without."], "caution": "Some of these results are doubtful; see the notes after them.", "values": {"refractive_index_at_long_wavelengths": 1.72, "electronic_permittivity": 2.96, "refractive_index_at_589_nm": 1.76, "refractive_index_at_589_nm_by_polarisation": {"along a": 1.75, "along b": 1.76, "along c": 1.76}, "birefringence_at_long_wavelengths": 0.012, "birefringence_at_589_nm": 0.014, "abbe_number": 29, "onset_of_direct_absorption_at_1_per_μm_eV": 5.22, "onset_above_band_gap_eV": 0.06, "onset_of_direct_absorption_at_10_per_μm_eV": 6.02, "direct_absorption_at_589_nm_per_μm": 0, "efficiency_of_an_ideal_solar_cell_0.5_μm_thick_by_direct_absorption_percent": 0.0}, "structure": {"cell": {"a": 13.274, "b": 7.938, "c": 7.418}, "sites": [["Na", "4a", 0, 0.1539, 0], ["Li", "8b", 0.1604, 0.3288, 0.4668], ["I", "8b", 0.1758, 0.3471, 0.8371], ["Br", "4a", 0, 0.1831, 0.3789]], "relaxed_in": "r²SCAN+rVV10", "starting_structure": "a calculated one from the Alexandria database"}, "ground_state": {"method": "r²SCAN+rVV10", "program": "dft", "energy_above_hull_meV_per_atom": 50, "magnetic_order": "none"}, "notes_on_the_results": {"notes": ["Every transition is moved up by 0.51 eV, which makes the least direct gap 5.16 eV, as in HSE06. That is also its band gap.", "The transition across r²SCAN+rVV10's least direct gap, at Γ, is allowed: its Kane energy 2|p|²/m is 2.48 eV, as a mean over polarisations (0.00 along a, 0.00 along b and 7.4 along c). Another strong transition lies only 0.09 eV higher, and isn't counted.", "Some polarisation reaches 1 per μm at 5.17 eV, and at 5.29 eV all of them do, a spread of 0.12 eV. By axis, it is first reached at 5.29 eV along a, 5.22 eV along b and 5.17 eV along c.", "Up to 12 eV, the mean ε₂, smoothed by 0.1 eV, has peaks of 5.5 at 7.5 eV and 6.2 at 8.7 eV.", "Spin–orbit coupling, which is left out, narrows the least direct gap by 0.32 eV, and may move the onsets by as much."]}, "run_times": {"this_property": ["HSE06 single point with band energies (12 atoms, 3×3×3 k-mesh, bands at 5 k-points): 18 s on 16 vCPUs (Intel Xeon).", "r²SCAN+rVV10 single point with independent-particle optics (12 atoms, 48 k-points, 12-point k-mesh for the optics, 124 bands, k·p interpolation between the k-points): 91 s on 4 vCPUs (Intel Xeon).", "r²SCAN+rVV10 single point with independent-particle optics (12 atoms, 48 k-points, 1 k-point for the optics, 37 empty bands): 63 s on 4 vCPUs (Intel Xeon).", "Together these used 15 vCPU-minutes."]}}